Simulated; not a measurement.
{"formula": "Ag6AuZn", "space_group": "Amm2", "property": "plasma frequency and Fermi velocity", "method": {"name": "r²SCAN", "program": "The DFT code and BoltzTraP2 26.3.1", "known_error": "In our tests on 28 metals, its plasma frequencies missed the measured ones by 13% in the median and were mostly too high, most of all in the magnets Fe and FeSn, at 1.7 and 2.6 times the measured."}, "notes": ["BoltzTraP2 interpolated the bands from 1768 irreducible k-points. The sums over the Fermi surface are at 300 K, without spin–orbit coupling. The plasma frequency is Drude's, unscreened. All electrons are taken to have one mean free path λ, which isn't calculated. Correlations that make electrons heavier are left out."], "structure": {"cell": {"a": 4.696, "b": 5.767, "c": 9.997}, "sites": [["Ag", "2a", 0, 0, 0], ["Ag", "2b", 0.5, 0, 0.1649], ["Ag", "4d", 0, 0.2484, 0.75], ["Ag", "4e", 0.5, 0.2491, 0.9133], ["Au", "2a", 0, 0, 0.5047], ["Zn", "2b", 0.5, 0, 0.6612]], "relaxed_in": "r²SCAN", "starting_structure": "a calculated one from the Alexandria database"}, "values": {"plasma_frequency_eV": 7.86, "rms_fermi_velocity_1e5_m_per_s": 12.3, "resistivity_times_mean_free_path_1e-16_ohm_m2": 10.2, "lowest_plasma_frequency_eV": 7.58, "highest_plasma_frequency_eV": 8.36, "resistivity_times_mean_free_path_along_best_axis_1e-16_ohm_m2": 9.35, "resistivity_times_mean_free_path_along_worst_axis_1e-16_ohm_m2": 10.9}, "ground_state": {"method": "r²SCAN", "program": "dft", "energy_above_hull_meV_per_atom": 27, "magnetic_order": "none"}, "notes_on_the_results": {"notes": ["The plasma frequency is 8.36 eV along a, 7.60 along c and 7.58 along b, with a root mean square of 7.86. On their own k-mesh, these sums have 0.27 states per eV and atom at the Fermi level.", "The resistivity times λ is 9.35 × 10⁻¹⁶ Ω m² along a, 10.7 along c and 10.9 along b, with a harmonic mean of 10.2."]}, "run_times": {"this_property": ["r²SCAN single point with band energies (8 atoms, 336 k-points, bands at 105 k-points): 31 s on 4 vCPUs (AMD EPYC).", "r²SCAN single point with band energies, 7 runs (8 atoms, 336 k-points): from 17 s (bands at 266 k-points) to 32 s (bands at 656 k-points) on 16 vCPUs (AMD EPYC), summing to 2.8 min.", "BoltzTraP2, band interpolation and Boltzmann transport, 4 runs (8 atoms, 4 bands): from 10 s (105 irreducible k-points) to 19 s (1,768 irreducible k-points) on 4 vCPUs (Intel Xeon), summing to 49 s.", "Together these used 50 vCPU-minutes."]}}